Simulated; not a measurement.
{"formula": "K3PaV2O8", "space_group": "C2/m", "property": "Bader charges", "method": {"name": "r²SCAN, with Bader's analysis of the density", "program": "our DFT code", "known_error": "In our tests on over 100 crystals, our DFT code's and VASP's mean charges of an element differed by 0.01 e in the median, and by about 0.3 e at most, in perchlorates, where our DFT code's match a calculation with all the electrons."}, "notes": ["Sites are numbered by element in the order of the structure's list, and are given only where an element's atoms differ by 0.05 e or more.", "A Bader charge is not an oxidation state: in a salt it's usually smaller, and in an alloy it also counts how the atoms share the space.", "Our own script averages the atoms' charges, and gives any maximum of the density on a bond between two like atoms of a non-metal or metalloid to those atoms.", "The values leave out spin–orbit coupling.", "The remaining notes are on the crystal's structure and ground state.", "Few compounds of Pa have been made, so a missing competing phase is likelier than usual.", "r²SCAN can choose the wrong magnetic order, or give one to a crystal that really has none."], "caution": "The crystal's structure or ground state is in some doubt; see the notes after the results.", "structure": {"cell": {"a": 10.246, "b": 5.979, "c": 7.589, "beta": 92.61}, "sites": [["K", "2a", 0, 0, 0], ["K", "4i", 0.324, 0, 0.3208], ["Pa", "2c", 0, 0, 0.5], ["V", "4i", 0.3443, 0, 0.7695], ["O", "4i", 0.1797, 0, 0.6549], ["O", "4i", 0.3253, 0, 0.984], ["O", "8j", 0.077, 0.2551, 0.323]], "relaxed_in": "r²SCAN", "starting_structure": "a calculated one from the Alexandria database"}, "values": {"mean_charges_e": {"K": 0.86, "Pa": 2.93, "V": 2.07, "O": -1.21}, "charges_of_unlike_sites_e": {"O1": -1.25, "O2": -1.06, "O3": -1.26}, "mean_basin_volumes_Å3": {"K": 19.6, "Pa": 15.8, "V": 8.7, "O": 17.5}}, "ground_state": {"method": "r²SCAN", "program": "our DFT code", "energy_above_hull_meV_per_atom": 76, "magnetic_order": "antiferromagnetic", "kind_of_order_is_decided_in_this_method": false}, "notes_on_the_results": {"notes": ["The remaining notes are on the crystal's structure and ground state.", "The crystal's relaxation began in space group P-3m1 with 14 atoms in the primitive cell, and didn't keep that symmetry.", "The magnetic order is undecided, since the lowest states are too close to rank with confidence.", "Without a U, the gap in r²SCAN of a compound with moments on an open d shell can be several times too narrow."]}, "run_times": {"this_property": ["Our DFT code, r²SCAN single point with Bader charges (28 atoms, 108 k-points, spin-polarised): 2.0 min on 16 vCPUs (Intel Xeon)."]}}